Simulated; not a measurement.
{"formula": "RbAlF4", "space_group": "P4/mbm", "property": "electric field gradients and quadrupole couplings", "method": {"name": "r²SCAN", "program": "dft", "known_error": "In our tests on 74 crystals, 83 quadrupole couplings of various elements lay typically 10% from the measured ones, and within 25% four times in five, though small ones can be far off."}, "notes": ["The gradients are for atoms at rest. Vzz is the tensor's principal value of largest size. A coupling is the size of eQVzz/h, for the isotope's tabulated quadrupole moment Q (Stone, IAEA, INDC(NDS)-0833, 2021). A site's number counts its element's sites in the structure's order.", "The remaining notes are on the crystal's structure and ground state.", "The gap of a halide in r²SCAN is typically 25 to 35% too narrow, by our tests."], "values": {"sites": {"Rb": {"Vzz_1e21_V_per_m2": 0.59, "asymmetry": 0.29, "isotope": "87Rb", "quadrupole_coupling_size_MHz": 1.92, "highest_NQR_line_MHz": 0.971}, "Al": {"Vzz_1e21_V_per_m2": -2.62, "asymmetry": 0.0, "Vzz_axis": "along c (towards a neighbouring F)", "isotope": "27Al", "quadrupole_coupling_size_MHz": 9.29, "highest_NQR_line_MHz": 2.79}, "F1": {"Vzz_1e21_V_per_m2": 5.9, "asymmetry": 0.0}, "F2": {"Vzz_1e21_V_per_m2": 11.3, "asymmetry": 0.09}}}, "structure": {"cell": {"a": 5.112, "c": 6.287}, "sites": [["Rb", "2c", 0, 0.5, 0.5], ["Al", "2a", 0, 0, 0], ["F", "4e", 0, 0, 0.2804], ["F", "4g", 0.2054, 0.7054, 0]], "relaxed_in": "r²SCAN", "starting_structure": "a measured one from the Crystallography Open Database"}, "ground_state": {"method": "r²SCAN", "program": "dft", "energy_above_hull_meV_per_atom": 0, "magnetic_order": "none"}, "notes_on_the_results": {"notes": ["By Löwdin's projections, Al's p orbital along the axis of Vzz holds 0.38 electrons, and the two across it 0.36 each on average. These counts move charge from anions to cations, so they compare only between sites with like neighbours, and to about 0.03 electron. In our tests an imbalance of under 0.2 electron followed the gradient poorly."]}, "run_times": {"this_property": ["r²SCAN single point with electric field gradients (12 atoms, 216 k-points): 7 s on 4 vCPUs (AMD EPYC).", "r²SCAN single point (12 atoms, 216 k-points): 8 s on 4 vCPUs (AMD EPYC).", "Together these used 60 vCPU-seconds."]}}